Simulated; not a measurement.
{"step": "Cu(iPr-amd)* → Cu* + iPr-amd*", "covered_by": "CH3*, 12 in the cell, or 6.6 a nm²", "abbreviations": {"iPr-amd": "N,N'-diisopropylacetamidinate, C8H17N2"}, "face": "θ-CuAl₂(001)", "about": "Part of a network of reactions for the thermal atomic layer deposition of CuAl2 on itself. The slab was cut from the crystal at rev-vdW-DF2's lattice (a = 6.044, c = 4.870 Å), and is 7.1 Å thick, with its lowest 55% of atoms held and Al outermost. In rev-vdW-DF2 it had the lowest surface energy of 29 endings of 9 low-index faces that aren't polar, each in its smallest cell, at chemical potentials midway between those of the film's equilibria with its two neighbouring solids. In rev-vdW-DF2's tests of this slab with Cl, CO and an adatom, a finer k-mesh than the energies' moved an energy of adsorption by up to 0.07 eV (5.8%), a wider cell (where the site was the same) by 0.02 eV (1.8%), and more held layers by 0.10 eV (8.0%), where the percentages are of those energies' mean size. The film is taken to be this form of the crystal, though it may grow in another, or be amorphous.", "method": "Plane-wave PAW DFT in our DFT code. rev-vdW-DF2 made the structures and vibrations, from starts that learned potentials proposed, and r²SCAN+rVV10, optB88-vdW and RPBE are single points on those structures. optB88-vdW is close kin to rev-vdW-DF2, so their agreement shows little. RPBE has no dispersion, so it binds large fragments too weakly, to the slab and to each other. A star marks what is adsorbed. Energies are electronic, with no zero-point energy unless they say so. PET-MAD ran with D3 dispersion. The slab is Al80Cu30, with its lowest 60 atoms held, in a cell of 1.83 nm² by 25 Å, with a dipole correction. Its k-mesh is 2×2 shifted for structures and 3×3 for energies, which are extrapolated from a Gaussian smearing of 0.2 eV. Each energy had a search for lower electronic states. rev-vdW-DF2's also tested for a magnet, and the other methods have spin only where it found one. In a bond or a structure the slab's atoms are marked (s) and the layer's (l), and z is from the slab's highest atom under the layer alone. Atoms count as bonded within 1.22 times the sum of their covalent radii plus 0.1 Å, and hollows of different stacking aren't told apart. Wavenumbers are with the slab held still, so by the reduced mass the stretch of a bond to one of its atoms is too low, by up to about half where that atom is much the lighter. The layer is held still too, so the stretch of a heavy atom's bond to one of its light atoms can be several times too low. The layer's copies are spectators, and whatever the equation names is added to them. Every structure has that same count, which stay whole on the slab but are arranged anew, and its energy is taken against the layer alone, as its own search arranged it, which needn't be the lowest way. What is added can squeeze the spectators into the rest of a small cell, which can cost more than on a wide face at this coverage. Only a metal atom that is added, bare or in a complex, may bond to spectators, and not if one of its ligands is their like. Any other bond to one counts as another species, and so as another step. Whether such a layer would form, or last at a process's temperature, isn't tested here. Each reactant and product is at its lowest found, in a cell of its own with the whole layer. But Cu(iPr-amd)* was sought by landing the free molecule, so a lower form may lie behind a barrier. A path may pass through such a form, and the values still count from the given one.", "the_layer_alone_in_rev-vdW-DF2": {"copies_by_their_bonds": {"C to 1 Al": 12}, "it_rebuilds_the_face": "It moves atoms of the slab by up to about 1.0 Å."}, "search": "The learned potential PET-MAD began 32 scans, tried tops in 80 further arrangements of the spectators, and refined the lowest. DFT tried 2 of its lowest paths, and a lower one may exist. Moves between sites, of the spectators too, are taken to be faster than the step.", "known_errors": ["Against 15 barriers of small molecules on Ru, Rh, Ir and NiAl, derived from measurements (three are those of functionals that match molecular beams, one of them RPBE), the mean absolute error was 0.41 eV (46% of the mean size) in rev-vdW-DF2, 0.50 (55%) in r²SCAN+rVV10, 0.35 (39%) in optB88-vdW and 0.16 (18%) in RPBE. On average rev-vdW-DF2 put the 7 from the gas 0.56 eV (77%) too low, the 5 splittings on the surface 0.29 eV (31%) too low and the 3 recombinations 0.28 eV (22%) too high. In rev-vdW-DF2, 29 differences between them of over 0.2 eV (0.87 on average) were 58% off, and 86% had the right sign. So rev-vdW-DF2 missed our pass mark (0.2 eV and 25%, with differences under 50% off and 85% right in sign). RPBE met it. Trends between faces are barely tested. No measured case had a halogen, a precursor or a large ligand, or was on Mo or a silicide.", "In all 26 whole reactions that were checked against tabulated enthalpies (of metal halides, carbonyls and RuO₄), all four methods put the way from the gaseous precursor to the film too far uphill, by a mean 1.6 to 1.9 eV a molecule (47% to 57% of the mean size). Their spread doesn't show this error, and how it's shared among the steps is unknown.", "That check is of clean faces. Among spectators only two values were checked, water's binding among O on Ru and CO's barrier to burning among O on Rh (with 0.44 of a layer, against the measured 0.5), and the mean absolute error was 0.18 eV (20% of the mean size) in rev-vdW-DF2, 0.33 (37%) in r²SCAN+rVV10, 0.18 (21%) in optB88-vdW and 0.27 (30%) in RPBE. These are too few for a pass.", "A lower arrangement may exist. A fragment that is no step's reactant has seldom had such a start.", "Of 161 random states and tops on covered faces, a search twice as long from another seed found one lower by over 0.1 eV for 29 (18%), by 1.12 eV at most, and only a higher one for 25. It found one for 1 of the 2 that had none.", "In 14 random cases with no spin in the narrower cells, VASP's r²SCAN+rVV10 gave the saddles' heights over their two ends within 0.008 eV of this program's on average (1.0% of their mean size), and 0.04 eV at worst."], "outcome": "The top is a saddle that was converged on DFT's forces, with a negative curvature along its mode. DFT relaxations from its two sides gave the structures before and after it. Those could stop at 0.05 eV/Å, so either may be a shelf and no true minimum.", "top_above_the_reactants_eV": {"covered": {"rev-vdW-DF2": 1.29, "r²SCAN+rVV10": 1.37, "optB88-vdW": 1.25, "RPBE": 1.29, "range": "0.12 eV, 9% of their mean size (0.12 eV without RPBE)"}, "clean": {"rev-vdW-DF2": 0.62, "r²SCAN+rVV10": 0.74, "optB88-vdW": 0.57, "RPBE": 0.77}}, "top_above_the_free_molecule_eV": {"covered": {"rev-vdW-DF2": -1.98, "r²SCAN+rVV10": -2.23, "optB88-vdW": -2.25, "RPBE": 0.94, "range": "3.19 eV, 172% of their mean size (0.27 eV without RPBE)", "signs": "differ, but only by RPBE's"}, "clean": {"rev-vdW-DF2": -3.7, "r²SCAN+rVV10": -3.94, "optB88-vdW": -3.86, "RPBE": -2.1}}, "rise_of_the_top_from_the_clean_face_eV": {"rev-vdW-DF2": 1.71, "r²SCAN+rVV10": 1.7, "optB88-vdW": 1.61, "RPBE": 3.04, "range": "1.43 eV, 71% of their mean size (0.10 eV without RPBE)", "signs": "agree"}, "entrance": "PET-MAD pressed the molecule through the layer onto the slab and lifted it off in several ways, and DFT relaxed only the highest point of the lowest one or two, with the height of its centre held and springs that keep its bonds from stretching far, which can raise it. A point whose layer then moved by over 0.8 Å is passed over, so the easiest way in may be lower. It lay 4.9 Å from the slab, and at -0.60 eV against the free molecule in rev-vdW-DF2. So no clear barrier over the gas was seen, but the potential may hide one further in. The layer moved by up to 0.3 Å in that relaxation, so a point further in may lie higher.", "rates": {"about": "By transition-state theory, at kT/h over the highest in free energy of the top and the two sides, with no tunnelling, diffusion or count of equivalent paths. Where two fragments meet, a constant is per site, and is to be multiplied by both coverages. The adsorbate's atoms vibrate harmonically on a rigid slab, with imaginary modes and those under 50 cm⁻¹ raised to that, which understates the entropy of what is loosely bound. They leave out the layer's own vibrations and the entropy of its arrangements. The products apart have no energy here, so no rise to them is counted.", "°C": [200, 300, 400], "forward": {"rev-vdW-DF2_zero_point_change_to_the_top_eV": -0.05, "rev-vdW-DF2_prefactor_over_the_top_at_300_°C_per_s": "4.9e+12", "log10_rate_constant_per_s": {"rev-vdW-DF2": [-0.6, 1.8, 3.4], "r²SCAN+rVV10": [-1.4, 1.1, 2.8], "optB88-vdW": [-0.1, 2.1, 3.7], "RPBE": [-0.6, 1.7, 3.4], "range": [1.3, 1.0, 0.9], "range_without_RPBE": [1.3, 1.0, 0.9]}}, "from_the_gas": {"about": "Of an ideal gas that is trapped at every collision, and then either leaves or takes this step, on 15 sites a nm². It assumes a free way to where the path begins, which may be a ready hole in the layer, so the real chance may be orders of magnitude lower.", "collisions_per_site_and_s_at_10_Pa": [5600.0, 5100.0, 4700.0], "log10_chance_per_collision_if_the_way_in_is_free": {"rev-vdW-DF2": [0.0, 0.0, 0.0], "r²SCAN+rVV10": [0.0, 0.0, 0.0], "optB88-vdW": [0.0, 0.0, 0.0], "RPBE": [-19.8, -17.8, -16.4], "range": [19.8, 17.8, 16.4], "range_without_RPBE": [0.0, 0.0, 0.0]}}}, "in_rev-vdW-DF2": {"apart": {"Cu(iPr-amd)*": "Cu to 4 Al and 1 Cu; N to 1 Al"}, "along_the_path": {"before": {"eV_against_the_top_on_the_structures_mesh": -1.3, "parting_Cu1–N7_Å": 1.93, "bonded": "Cu to 4 Al and 1 Cu; N to 1 Al"}, "top": {"eV_against_the_top_on_the_structures_mesh": 0.0, "parting_Cu1–N7_Å": 2.86, "bonded": "Cu to 3 Al and 1 Cu; N to 1 Al"}, "after": {"eV_against_the_top_on_the_structures_mesh": -0.23, "parting_Cu1–N7_Å": 3.81, "bonded": "Cu to 4 Al and 2 Cu; N to 1 Al"}}, "at_the_top": {"bonds_to_the_slab_Å": {"Cu1–Al(s)": [2.3, 2.37, 2.66], "Cu1–Cu(s)": [2.54], "N18–Al(s)": [1.9]}, "own_bonds_Å": {"C2–C6": 1.52, "C6–N7": 1.31, "N7–C8": 1.47, "C8–C10": 1.52, "C8–C14": 1.53, "C6–N18": 1.38, "N18–C19": 1.49, "C19–C21": 1.54, "C19–C25": 1.54}, "bader_charge_e": -1.46, "bader_charges_e": {"Cu1": -0.69, "C2": 0.01, "C6": 1.01, "N7": -1.12, "C8": 0.37, "C10": 0.02, "C14": 0.02, "N18": -1.36, "C19": 0.33, "C21": 0.01, "C25": 0.02}, "work_function_eV": {"the_layer_alone": 4.49, "with_it": 4.11}, "wavenumbers_cm-1": "62i 66 79 95 102 107 121 129 145 160 176 187 206 225 234 245 281 295 325 346 359 412 420 436 471 502 514 582 675 789 802 861 895 900 917 925 936 980 1005 1028 1091 1112 1119 1123 1146 1158 1271 1289 1310 1327 1334 1342 1349 1357 1369 1388 1397 1416 1422 1434 1436 1439 1444 1447 1460 1475 1519 2748 2862 2910 2914 2941 2949 2958 2980 2998 3009 3011 3027 3029 3035 3039 3039 3146", "to_the_nearest_spectators_Å": ["H13–H(l) 1.96", "H16–H(l) 2.08", "H24–H(l) 2.12"], "structure_Å": "Cu1 0.00 0.00 0.39; C2 -3.27 1.27 4.36; H3 -3.30 0.31 4.91; H4 -4.22 1.77 4.53; H5 -2.49 1.89 4.82; C6 -2.96 1.02 2.90; N7 -1.76 0.67 2.54; C8 -0.74 0.54 3.58; H9 -1.19 0.27 4.55; C10 0.20 -0.60 3.24; H11 0.65 -0.45 2.23; H12 1.05 -0.66 3.95; H13 -0.31 -1.57 3.23; C14 0.02 1.86 3.75; H15 -0.65 2.68 4.03; H16 0.49 2.13 2.79; H17 0.81 1.77 4.51; N18 -3.96 1.15 1.95; C19 -5.35 1.48 2.36; H20 -5.92 1.39 1.42; C21 -5.56 2.93 2.81; H22 -5.44 3.62 1.96; H23 -4.86 3.27 3.59; H24 -6.58 3.07 3.20; C25 -6.02 0.46 3.30; H26 -5.73 0.56 4.35; H27 -5.79 -0.57 2.98; H28 -7.11 0.60 3.26; Cu(s) -1.85 0.07 -1.36; Al(s) -0.19 2.04 -0.66; Al(s) 2.44 1.01 0.03; Al(s) -0.22 -2.10 -0.69; Al(s) -3.72 0.86 0.09; H(l) -2.08 -1.93 2.47; H(l) 0.44 3.91 1.73; H(l) -8.27 3.14 1.93"}}, "doubts": ["Some of these results are doubtful; see the notes after them."], "notes_on_the_results": {"doubts": ["Cu(iPr-amd)*, with the layer, moves an atom of the slab by about 1.0 Å, so it doesn't simply lie on the face as that was cut.", "The top, with the layer, moves an atom of the slab by about 0.88 Å, so it doesn't simply lie on the face as that was cut."]}, "run_times": ["a search for a fragment's layers with the learned potential PET-MAD (210 atoms): 7,570 s on 16 vCPUs (AMD EPYC).", "anneals by molecular dynamics, and relaxations with a learned potential, and not DFT (158 atoms): 122 s on one shared H100.", "relaxations with a learned potential, and not DFT (158 atoms): 2 s on one shared H100.", "rev-vdW-DF2 relaxation of a slab in our DFT code, 5 runs (158 atoms): 100 to 373 s each on 16 vCPUs (AMD EPYC, Intel Xeon).", "rev-vdW-DF2 single point on a slab in our DFT code, with a search for lower electronic states, 4 runs (158 to 186 atoms): 52 to 650 s each on 16 vCPUs (AMD EPYC, Intel Xeon).", "a search for a fragment's poses with the learned potential PET-MAD (138 atoms): 2,123 s on 16 vCPUs (Intel Xeon).", "a search for a step's saddles with the learned potential PET-MAD, 2 runs (138 to 186 atoms): 2,703 to 4,167 s each on 16 vCPUs (AMD EPYC, Intel Xeon).", "a search for a fragment's poses among spectators with the learned potential PET-MAD (186 atoms): 3,642 s on 16 vCPUs (Intel Xeon).", "rev-vdW-DF2 search for a saddle and its ends in our DFT code, with the learned potential PET-MAD choosing the steps (186 atoms): 3,591 s on 16 vCPUs (Intel Xeon).", "r²SCAN+rVV10 single point on a slab in our DFT code, with a search for lower electronic states, 2 runs (158 to 186 atoms): 219 to 254 s each on 16 vCPUs (AMD EPYC).", "optB88-vdW single point on a slab in our DFT code, with a search for lower electronic states, 2 runs (158 to 186 atoms): 103 to 161 s each on 16 vCPUs (Intel Xeon).", "RPBE single point on a slab in our DFT code, with a search for lower electronic states, 2 runs (158 to 186 atoms): 71 to 111 s each on 16 vCPUs (AMD EPYC, Intel Xeon).", "rev-vdW-DF2 force constants of an adsorbate by finite differences in our DFT code, 5 runs (186 atoms): 738 to 2,263 s each on 16 vCPUs (AMD EPYC, Intel Xeon)."]}